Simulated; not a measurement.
{"formula": "Y2MnSnO6", "space_group": "R3", "property": "lattice thermal conductivity", "of": {"temperature_K": 600}, "method": {"name": "the phonons' Boltzmann equation with three-phonon, four-phonon and isotope scattering but none by spins, and wave-like tunnelling between branches, on forces from r²SCAN+U", "program": "The DFT code, phono3py 4.13 and FourPhonon 1.3, with our own scripts for the force constants"}, "notes": ["The crystal is taken as perfectly ordered, and any mixing of its elements on one kind of site, as in a solid solution, would usually lower the conductivity, and greatly if their masses differ widely.", "The conductivity is a mean over directions, for the perfect lattice as it is at 0 K, whether or not that survives to this temperature.", "The force constants were fitted to the forces in 70 randomly displaced supercells, with Born charges found by perturbation theory with PBEsol+U, on the crystal as relaxed in that.", "The strongest bonds set the cubic forces' share, which says little of a loosely held atom.", "The carriers' medians are weighted by the heat that each mode carries, and that of the free path needn't be the product of the other two. These medians follow whichever modes still carry the heat, so more scattering can raise them.", "Branches are counted from the lowest at each wavevector.", "The phonons' mesh has 1,089 wavevectors, and a listed mode's share of the heat is that of all its equivalent wavevectors together. The modes nearest Γ also stand for the longer waves that the mesh misses, so their shares, and those of the lowest frequencies, depend on the mesh.", "Tunnelling between branches is in the conductivity, and is left out of the shares of the heat and of the medians. Tunnelling isn't calculated again for any figure in grains, with one isotope or without four-phonon scattering.", "The grains' walls are taken to scatter every phonon.", "The heat capacity and the diffusivity too are the vibrations' alone.", "Wavevectors q are in the reciprocal axes of the conventional cell.", "The values leave out spin–orbit coupling.", "The remaining notes are on the crystal's structure and ground state.", "In our tests on oxides of divalent Mn or Ni, the gap in r²SCAN with a U was mostly too narrow, by up to 1.8 eV.", "r²SCAN+U can choose the wrong magnetic order, or give one to a crystal that really has none."], "caution": "Some of these results are doubtful; see the notes after them.", "structure": {"cell": {"a": 5.591, "c": 14.543}, "sites": [["Y", "3a", 0, 0, 0], ["Y", "3a", 0, 0, 0.4978], ["Mn", "3a", 0, 0, 0.2219], ["Sn", "3a", 0, 0, 0.7124], ["O", "9b", 0.05, 0.3446, 0.7791], ["O", "9b", 0.0592, 0.689, 0.283]], "relaxed_in": "r²SCAN+U (U = 1.7 eV on Mn)", "starting_structure": "a calculated one from the Alexandria database"}, "values": {"conductivity_W_per_m_K": 3.7, "conductivity_by_axis_W_per_m_K": {"a": 3.8, "b": 3.8, "c": 3.5}, "isotopically_pure_conductivity_W_per_m_K": 3.7, "conductivity_in_100_nm_grains_W_per_m_K": 2.8, "lattice_thermal_diffusivity_mm2_per_s": 1.2, "isochoric_heat_capacity_MJ_per_m3_K": 2.97, "heat_carriers": {"median_free_path_nm": 24, "median_speed_km_per_s": 3.0, "median_lifetime_ps": 6.6, "percent_of_heat_capacity_that_carries_half_the_heat": 0.59}, "frequency_below_which_heat_is_carried_cm-1": {"50%": 59, "90%": 166}, "percent_of_heat_by_frequency_cm-1": {"0 to 25": 8, "25 to 50": 31, "50 to 75": 23, "75 to 100": 15, "100 to 125": 5, "125 to 150": 5, "150 to 175": 3, "175 to 200": 3, "200 to 225": 1, "over 225": 4}, "percent_of_heat_by_branch": {"1": 21, "2": 35, "3": 26, "4": 2, "5": 2, "6": 3, "7 to 30": 10}, "modes_that_carry_the_most_heat": [{"branch": 3, "at": "q = (1/11, 0, 0)", "equivalent_wavevectors": 6, "frequency_cm-1": 42, "speed_km_per_s": 6.6, "lifetime_ps": 20, "percent_of_heat": 7.5}, {"branch": 2, "at": "q = (1/11, 0, 0)", "equivalent_wavevectors": 6, "frequency_cm-1": 21, "speed_km_per_s": 3.3, "lifetime_ps": 41, "percent_of_heat": 3.8}, {"branch": 2, "at": "q = (1/11, 0, 1/3)", "equivalent_wavevectors": 6, "frequency_cm-1": 32, "speed_km_per_s": 3.2, "lifetime_ps": 38, "percent_of_heat": 3.5}, {"branch": 1, "at": "q = (0, 1/11, 1/3)", "equivalent_wavevectors": 6, "frequency_cm-1": 32, "speed_km_per_s": 3.1, "lifetime_ps": 34, "percent_of_heat": 3.0}, {"branch": 2, "at": "q = (0, 1/11, 1/3)", "equivalent_wavevectors": 6, "frequency_cm-1": 33, "speed_km_per_s": 3.3, "lifetime_ps": 28, "percent_of_heat": 2.9}, {"branch": 3, "at": "q = (0, 0, 1/3)", "equivalent_wavevectors": 2, "frequency_cm-1": 43, "speed_km_per_s": 5.3, "lifetime_ps": 23, "percent_of_heat": 2.8}, {"branch": 1, "at": "q = (1/11, 0, 0)", "equivalent_wavevectors": 6, "frequency_cm-1": 19, "speed_km_per_s": 3.1, "lifetime_ps": 32, "percent_of_heat": 2.6}, {"branch": 3, "at": "q = (1/11, 0, 1/3)", "equivalent_wavevectors": 6, "frequency_cm-1": 59, "speed_km_per_s": 5.9, "lifetime_ps": 8.0, "percent_of_heat": 2.5}], "heat_capacity_weighted_anharmonic_linewidth_percent_of_frequency": 4.3, "cubic_forces_at_classical_thermal_displacements_percent_of_harmonic": 22, "four_phonon_percent_of_heat_carrying_phonons_scattering": 9, "tunnelling_percent_of_conductivity": 14}, "ground_state": {"method": "r²SCAN+U", "program": "dft", "energy_above_hull_meV_per_atom": 59, "magnetic_order": "antiferromagnetic"}, "notes_on_the_results": {"notes": ["The forces are those of its antiferromagnetic order at 0 K. Its spins then have less symmetry than the crystal, so the fit averages the force constants over their domains, and misses the harmonic forces by 0.4%. Heat that the spins carry is left out, and so is their scattering of phonons. In our test at 300 K, MnF₂, MnO and MnTe, and NiO and Fe₂O₃ with a U, came out at 0.7 to 1.4 times their measured conductivities, but Cr₂O₃ at 3.4 times.", "The conductivity would be 8% higher without four-phonon scattering, and unchanged in the relaxation-time approximation.", "Our own correction for the longest sound waves, which phono3py's mesh samples poorly, gives 12% of the conductivity.", "At 600 K its phonons are strongly damped. Heat then also shifts their frequencies, which is left out, and can change the value by a third or more.", "A separate calculation of its harmonic spectrum, by frozen waves, found no imaginary mode at its own wavevectors."], "on_the_method": {"known_error": "In our test of r²SCAN near 300 K on 7 crystals with such strongly damped phonons, it was typically a factor of 1.4 from the measured value, and mostly too low. None of those was a metal or a magnet, or held hydrogen."}}, "run_times": {"this_property": ["Drawing of randomly displaced supercells: 2 s on 4 vCPUs (Intel Xeon).", "r²SCAN+U single point, 74 runs (spin-polarised): from 48 s (60 atoms, 6 k-points) to 5.0 min (100 atoms, 2×2×2 k-mesh) on 16 vCPUs, summing to 2.6 h.", "PBEsol+U single point (20 atoms, 36 k-points, spin-polarised): 44 s on 4 vCPUs (Intel Xeon).", "PBEsol+U single point (20 atoms, 150 k-points, spin-polarised): 79 s on 16 vCPUs (AMD EPYC).", "PBEsol+U relaxation (20 atoms, 36 k-points, spin-polarised, 7 steps): 2.0 min on 16 vCPUs (AMD EPYC).", "PBEsol+U single point with band energies, 2 runs (20 atoms, 150 k-points, spin-polarised): 72 s (bands at 7 k-points) and 2.5 min (bands at 146 k-points) on 16 vCPUs (AMD EPYC).", "PBEsol+U DFPT permittivity and Born charges with their ground state (20 atoms, 60 k-points, 144-point k-mesh for the field's response in a reduced basis, spin-polarised): 7.6 min on 16 vCPUs (AMD EPYC).", "phono3py and FourPhonon, phonon Boltzmann transport with three-phonon scattering and randomly sampled four-phonon processes, after a fit of force constants to given forces (10 atoms, 1,089 three-phonon q-points): 5.6 min on 16 vCPUs (AMD EPYC).", "Together these used 47 vCPU-hours."]}}